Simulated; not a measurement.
{"formula": "RbLi2SnF8", "space_group": "P-1", "property": "magnetic ordering temperature, exchange couplings and magnons", "method": {"name": "r²SCAN linear response, with a classical Monte Carlo", "program": "The DFT code and UppASD 6.0.2", "known_error": "Our tests had too few crystals with such spins to give its error."}, "notes": ["These values belong to the calculated collinear order, which may well not be the real one, and another order would have others.", "The spins are turned slightly, with all the electrons free to relax, and the energy is mapped on E = −Σ J e·e over pairs of unit vectors, so a positive J favours parallel spins.", "The response is on a k-mesh of 108 points, with 132 empty bands and a smearing of 0.05 eV.", "The Curie–Weiss temperature is much rougher than an ordering temperature, and can have the wrong sign where couplings compete.", "With the same couplings, quantum spins S would have mean-field and Curie–Weiss temperatures (S + 1)/S times as large as these classical ones.", "An element's sites are numbered as they come in the structure.", "The values leave out spin–orbit coupling.", "The remaining notes are on the crystal's structure and ground state.", "Where the moments lie on non-metals, the gap in r²SCAN can be far narrower than a hybrid functional's.", "r²SCAN can choose the wrong magnetic order, or give one to a crystal that really has none."], "caution": "Some of these results are doubtful; see the notes after them.", "values": {"curie_temperature_K": null}, "structure": {"cell": {"a": 4.714, "b": 4.699, "c": 7.929, "alpha": 92.42, "beta": 92.71, "gamma": 91.41}, "sites": [["Rb", "1a", 0, 0, 0], ["Li", "2i", 0.4798, 0.5029, 0.316], ["Sn", "1b", 0, 0, 0.5], ["F", "2i", 0.2061, 0.1857, 0.3234], ["F", "2i", 0.2191, 0.2091, 0.6863], ["F", "2i", 0.2859, 0.6968, 0.5028], ["F", "2i", 0.3504, 0.5289, 0.0792]], "relaxed_in": "r²SCAN", "starting_structure": "a calculated one from the Alexandria database"}, "ground_state": {"method": "r²SCAN", "program": "dft", "energy_above_hull_meV_per_atom": 56, "magnetic_order": "ferromagnetic", "kind_of_order_is_decided_in_this_method": false}, "notes_on_the_results": {"notes": ["None of the figures below is given as a value, since its spins lie on molecules or small clusters, whose atoms turn together, and the model takes each atom for a spin of its own.", "In this calculation it is an insulator. Its spins are F4 0.50 μB, with what they induce around them.", "The chief couplings in meV, each with the first atom's number of such neighbours: F4–F4 +358.2 (1 at 1.95 Å), +0.22 (1 at 3.48 Å), +0.05 (1 at 5.73 Å), −0.10 (1 at 6.32 Å).", "All of one atom's couplings add up to: F4 +358 meV. The model fades them out between 7 and 14 Å, and each sum is of the faded ones, though the chief couplings are given whole.", "In the model this order is stable against every small turn, so no spiral, canting or other order lies lower.", "In a classical Monte Carlo (UppASD) it is disordered even at a twenty-fifth of the 1390 K of mean field, so no ordering temperature or magnons are given. Its couplings of over a twentieth of the strongest join the spins only into small groups. The Curie–Weiss temperature is +1390 K for these classical spins.", "The remaining notes are on the crystal's structure and ground state.", "The magnetic order is undecided, since the lowest states are too close to rank with confidence."]}, "run_times": {"this_property": ["r²SCAN single point (12 atoms, 90 k-points, spin-polarised, light settings): 6 s on 16 vCPUs (Intel Xeon).", "r²SCAN single point with exchange couplings (12 atoms, 108 k-points, spin-polarised): 2.7 min on 16 vCPUs (Intel Xeon).", "UppASD, classical Heisenberg Monte Carlo temperature scan with the model's ground state and spin waves (2 spins and 131 couplings per cell, supercells of some thousands of spins): 6 s on 16 vCPUs (AMD EPYC).", "Together these used 47 vCPU-minutes."]}}